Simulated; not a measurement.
{"formula": "Nb3Ge", "space_group": "Pm-3n", "property": "relaxed structure and ground state", "method": {"name": "optB88-vdW", "program": "VASP 6.6.1", "in_general": "The crystal is relaxed with density functional theory in VASP, a plane-wave PAW code, using optB88-vdW, a nonlocal van der Waals functional, with spin. DFT starts from a learned potential's guess (PET-MAD or PET-OMat) where that lies near the starting structure, and from the starting structure too where the guess goes far. A few collinear magnetic orders are tried wherever a moment survives, and the relaxation keeps the starting symmetry unless such an order lowers it. All this is at 0 K, for perfectly ordered crystals, without zero-point energy, spin–orbit coupling or a Hubbard U. VASP gives the energies, forces and stresses, and our own optimiser moves the atoms and the cell, with the stress corrected for the finite cutoff."}, "values": {"volume_Å3_per_atom": 17.14, "density_g_per_cm3": 8.51, "formation_energy_eV_per_atom": -0.251, "band_gap_eV": 0.0, "magnetic_order": "none"}, "structure": {"cell": {"a": 5.157}, "sites": [["Nb", "6c", 0.25, 0, 0.5], ["Ge", "2a", 0, 0, 0]], "relaxed_in": "optB88-vdW", "starting_structure": "a calculated one from the Materials Project", "before_relaxation": {"space_group": "Pm-3n", "cell": {"a": 5.172}, "sites": [["Nb", "6c", 0.25, 0, 0.5], ["Ge", "2a", 0, 0, 0]]}}, "notes_on_the_results": {"notes": ["Relaxed Nb₃Ge: space group Pm-3n, 8 atoms in the primitive cell, 17.14 Å³ per atom, 8.51 g/cm³", "Neighbours: Nb has 10 Nb (2 at 2.58 and 8 at 3.16 Å) and 4 Ge at 2.88 Å. Ge has 12 Nb at 2.88 Å [icosahedron].", "Formation energy: −0.251 eV per atom, from bcc Nb (space group Im-3m) and Ge (space group Fd-3m).", "Magnetism: no moments. No lower state came from starting with parallel or opposed spins.", "Band gap (optB88-vdW): none, so it is a metal. The density of states at the Fermi level, averaged over about 0.1 eV, is 1.81 per eV per atom."]}, "run_times": {"this_calculation": ["VASP, optB88-vdW single point, 6 runs (8 atoms): from 34 s (256 k-points, light settings) to 97 s (256 k-points, spin-polarised, light settings) on 16 vCPUs, summing to 6.8 min.", "VASP, optB88-vdW single point, 3 runs (16 atoms, 128 k-points, spin-polarised, light settings): 3.0 to 5.4 min each on 32 vCPUs, summing to 12 min.", "The learned potential PET-OMat, finite-difference Hessian to precondition DFT's relaxation (8 atoms): 7 s on 4 vCPUs (AMD EPYC).", "VASP, optB88-vdW relaxation (8 atoms, 128 k-points, 3 steps): 2.5 min on 16 vCPUs (Intel Xeon).", "VASP, optB88-vdW single point with band energies (8 atoms, 500 k-points, bands at 44 k-points): 3.8 min on 16 vCPUs (Intel Xeon).", "Together these used 10 vCPU-hours."]}}